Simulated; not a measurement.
{"formula": "NH4In(HPO3)2", "space_group": "P6_3mc", "property": "effective masses", "method": {"name": "r²SCAN+rVV10 without spin–orbit coupling or phonons, as the bare bands' conductivity masses, averaged over each edge's carriers at 300 K", "program": "The DFT code and BoltzTraP2 26.3.1", "known_error": "In our tests against HSE06 with spin–orbit coupling, r²SCAN's mean masses were 8% off for the electrons of 12 semiconductors and 13% off for the holes of nine, which were mostly too light."}, "notes": ["A carrier's mass is the harmonic mean over directions.", "The distance to the next band is the least at one k-point, among the states within 0.1 eV of the edge.", "Values are capped at 50 mₑ. A heavier mass is only rough, and the interpolation's noise can make it far too light.", "The remaining notes are on the crystal's structure and ground state.", "The gap in r²SCAN+rVV10 is typically 20 to 30% too narrow, by our tests."], "structure": {"cell": {"a": 5.456, "c": 13.004}, "sites": [["N", "2b", "1/3", "2/3", 0], ["H", "2a", 0, 0, 0.2439], ["H", "2b", "1/3", "2/3", 0.4384], ["H", "2b", "1/3", "2/3", 0.9214], ["H", "6c", 0.4354, 0.5646, 0.0266], ["In", "2b", "1/3", "2/3", 0.7013], ["P", "2a", 0, 0, 0.1364], ["P", "2b", "1/3", "2/3", 0.3307], ["O", "6c", 0.1542, 0.8458, 0.5996], ["O", "6c", 0.4886, 0.5114, 0.2998]], "relaxed_in": "r²SCAN+rVV10", "starting_structure": "a measured one from the Crystallography Open Database"}, "values": {"electron_mass_mₑ": 0.71, "electron_masses_by_direction_mₑ": {"in the ab plane": 0.55, "along c": 1.6}, "electron_density_of_states_mass_mₑ": 0.75, "effective_density_of_conduction_states_at_300_K_per_cm3": 1.6e+19, "conduction_bottom_at": "Γ", "distance_to_the_next_conduction_band_eV": 0.03, "hole_mass_mₑ": 2.4, "hole_masses_by_direction_mₑ": {"in the ab plane": 1.6, "along c": "over 50"}, "hole_density_of_states_mass_mₑ": 4.3, "effective_density_of_valence_states_at_300_K_per_cm3": 2.3e+20, "valence_top_at": "Γ", "distance_to_the_next_valence_band_eV": 0.0}, "ground_state": {"method": "r²SCAN+rVV10", "program": "dft", "energy_above_hull_meV_per_atom": 12, "magnetic_order": "none"}, "notes_on_the_results": {"notes": ["Holes, whose edge lies at Γ: 1.58 mₑ in the ab plane and 1100 along c, with a harmonic mean of 2.37. Their density-of-states mass, with all bands and valleys, is 4.32 mₑ. At the edge's own wavevector, the next band lies 0.01 eV lower. Among the states within 0.1 eV of the edge, that vertical distance falls to zero."]}, "run_times": {"this_property": ["r²SCAN+rVV10 single point with band energies, 5 runs (32 atoms, 50 k-points): from 12 s (bands at 30 k-points) to 58 s (bands at 320 k-points) on 16 vCPUs, summing to 2.3 min.", "r²SCAN+rVV10 single point with band energies (32 atoms, 50 k-points, bands at 1 k-point): 16 s on 4 vCPUs (AMD EPYC).", "BoltzTraP2, band interpolation and Boltzmann transport (32 atoms, 4 bands, 88 irreducible k-points): 4 s on 4 vCPUs (AMD EPYC).", "Together these used 38 vCPU-minutes."]}}